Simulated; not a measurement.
{"formula": "AlBr3", "space_group": "P2_1/c", "property": "relaxed structure and ground state", "method": {"name": "PBE", "program": "VASP 6.6.1", "in_general": "The crystal is relaxed with density functional theory in VASP, a plane-wave PAW code, using PBE, a GGA functional, with spin. DFT starts from a learned potential's guess (PET-MAD or PET-OMat) where that lies near the starting structure, and from the starting structure too where the guess goes far. A few collinear magnetic orders are tried wherever a moment survives, and the relaxation keeps the starting symmetry unless such an order lowers it. All this is at 0 K, for perfectly ordered crystals, without zero-point energy, spin–orbit coupling, a Hubbard U or long-range dispersion forces. VASP gives the energies, forces and stresses, and our own optimiser moves the atoms and the cell, with the stress corrected for the finite cutoff."}, "caution": "Some of these results are doubtful; see the notes after them.", "structure": {"cell": {"a": 7.799, "b": 10.102, "c": 9.664, "beta": 96.46}, "sites": [["Al", "4e", 0.1871, 0.0709, 0.0615], ["Br", "4e", 0.0931, 0.5521, 0.3484], ["Br", "4e", 0.2361, 0.2154, 0.5096], ["Br", "4e", 0.3856, 0.5477, 0.6973]], "relaxed_in": "PBE", "starting_structure": "a measured one from the Crystallography Open Database", "before_relaxation": {"space_group": "P2_1/c", "cell": {"a": 7.525, "b": 7.095, "c": 10.301, "beta": 96.45}, "sites": [["Al", "4e", 0.1975, 0.0918, 0.0508], ["Br", "4e", 0.0815, 0.5686, 0.3537], ["Br", "4e", 0.2499, 0.1075, 0.5096], ["Br", "4e", 0.4007, 0.5847, 0.6676]]}}, "values": {"volume_Å3_per_atom": 47.29, "density_g_per_cm3": 2.34, "formation_energy_eV_per_atom": -1.12, "band_gap_eV": 4.27, "least_direct_gap_eV": 4.27, "magnetic_order": "none"}, "measured": ["Measured at 293 K: a = 7.525 Å, b = 7.095 Å, c = 10.301 Å and β = 96.45° (Acta Chemica Scandinavica, 1997; COD 1557154). The relaxed volume is 38.4% larger. In the measured cell, the relaxed fractional coordinates put the farthest atom 0.77 Å from its measured place."], "notes_on_the_results": {"notes": ["Relaxed AlBr₃: space group P2_1/c, 16 atoms in the primitive cell, 47.29 Å³ per atom, 2.34 g/cm³", "Neighbours: Al has 4 Br (2 at 2.26 and 2 at 2.45 Å) [AlBr₄ tetrahedron, angles 94 to 121°]. Br1 has 2 Al at 2.45 Å (86° apart). Br2 has 1 Al at 2.26 Å. Br3 has 1 Al at 2.26 Å. The shortest Al–Al distance is 3.35 Å.", "The strongest bonds, judged by their lengths, form separate Al₂Br₆ groups, and the shortest contact between those is Br–Br at 4.21 Å.", "DFT ends in this structure from a learned potential's guess, which lay near the starting structure.", "Formation energy: −1.120 eV per atom, from fcc Al (space group Fm-3m) and solid Br₂ (space group Cmce).", "Magnetism: no moments survive from a start with parallel spins.", "Band gap (PBE): 4.27 eV, direct, at Γ."], "on_the_method": {"caveats": ["Its layers, chains or molecules are all but unbound in this functional, so its volume probably depends on where the relaxation stopped."]}}, "run_times": {"this_calculation": ["VASP, PBE single point (16 atoms, 12 k-points, spin-polarised, light settings): 36 s on 32 vCPUs (AMD EPYC).", "The learned potential PET-OMat, finite-difference Hessian to precondition DFT's relaxation, 4 runs (16 atoms): 8 to 10 s each on 4 vCPUs (Intel Xeon), summing to 35 s.", "VASP, PBE relaxation, 4 runs (16 atoms): from 2.6 min (36 k-points, 3 steps) to 5.6 min (8 k-points, 13 steps) on 32 vCPUs (AMD EPYC), summing to 15 min.", "VASP, PBE single point with band energies (16 atoms, 16 k-points, bands at 64 k-points): 1.7 min on 32 vCPUs (AMD EPYC).", "Together these used 9.5 vCPU-hours."]}}